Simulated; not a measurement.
{"defect": "a vacancy of O", "place": "1.0 Å into the amorphous SiO₂ from interface 4, the lower (001) face of Si under SiO₂", "stack": "Hf₀.₅Zr₀.₅O₂/SiO₂ on Si(001)", "series": ["the O vacancy in a stack of Hf₀.₅Zr₀.₅O₂/SiO₂ on Si(001), by its depth at interface 4, the lower (001) face of Si under SiO₂"], "model": "The clean cell has 289 atoms and is 10.9 × 10.9 Å in the plane. It repeats 16 Å of Si, 6 Å of amorphous SiO₂, 10 Å of amorphous Hf₀.₅Zr₀.₅O₂ and 6 Å of amorphous SiO₂, with no vacuum. The cell is a periodic stack of 16 Å of Si(001), at its own r²SCAN lattice in the plane, and 10 Å of amorphous Hf₀.₅Zr₀.₅O₂, of about 7.5 g/cm³, with 6 Å of amorphous SiO₂ between them on each side. The channel's two faces have 24 Si–O and 4 Si–H bonds, and 2 Si–Si between their own atoms. The film has just enough oxygen to close every shell. The learned potentials NEP89 and PET-MAD melted the film and cooled it over about 160 ps, with restraints that kept the faces' chosen bonds, the layers and a small dipole, and kept it from crystallising. It was chosen from several such quenches for a clean gap and a weak field in the channel, in r²SCAN, as HfO₂/SiO₂ on Si(001), whose elements were then changed. r²SCAN made and undid 12 defects in it, to let it settle, and relaxed its atoms and its period. A real interface has many local structures, and this is only one model.", "method": "Plane-wave PAW DFT in our DFT code, with waves that fade out about a cutoff of 510 eV and end at 561, the one k-point (¼, ¼, ¼) and 0.01 eV of Gaussian smearing. The meta-GGA r²SCAN and the screened hybrid HSE06 each relaxed all the atoms, at a fixed lattice. The learned potential PET-MAD, which knows no charge, relaxed 48 starts near this site and proposed 15 forms. Rough neutral single points, and then the relaxed states' orbitals, suggested which charges could be stable with the Fermi level between about -1.6 and 2.7 eV on HSE06's scale below. No charge past ±4 was tried, nor past ±2 in a cell that differs from the clean one only by an O atom or an added H. r²SCAN relaxed the likeliest forms, and some that were built by rule, with the charge +2, +1 or 0. In each charge that it held, it also relaxed any new form among the lowest two that another learned potential found from those forms and 32 or more distortions. That search had two rounds, whose starts and forms are counted together, repeats included. The second had more and other distortions, and handed up to twice as many forms to r²SCAN. HSE06 relaxed the lowest of them and further starts, with the charge +2, +1 or 0. Each charge's lowest state was then solved again, in every functional, with a free spin and a search for lower electronic states. A charge counts only if it stays at the defect. Its periodic images are removed by this study's own solution of Komsa and Pasquarello's model, with a Gaussian charge and a fitted dipole between layers of calculated permittivity, lined up at the far atoms. As a check, HSE06 relaxed each state again in a cell of twice the area, without that search. A layer's band edges are calculated apart, in the same functional on a k-mesh, and lined up by the potential at its inner atoms. They are the bulk material's, and lack a thin layer's confinement, though a monolayer's are those of the lone sheet. A crystal's have r²SCAN's shift from spin–orbit coupling, which nothing else has, and a glass's lie in the tails of its bands. No energy has vibrations or temperature.", "known_errors": "Against 10 measured levels of dangling bonds at Si and SiC under SiO₂, HSE06 was 0.58 eV off on average (28% of the gap). That failed our check, as it did no better between like cases than predicting no change. On Si its +1/0 levels were on average 0.31 eV too low (28%), and its 0/−1 levels 0.13 eV too high (12%). On SiC those of a C adatom over a second-layer C, which may not be the measured centre, were 2.01 eV too high (62%). Against 46 measured levels of main-group defects in bulk crystals, placed in the middle of such stacks' channels, HSE06 gave a value for 43, and was 0.13 eV off on average (7% of the gap). That missed our marks, but beat predicting no change between like cases. Against 24 measured levels of transition metals placed likewise, HSE06 was 0.18 eV off on average (13% of the gap). That passed our check. Against 9 measured levels in insulators, which are less surely assigned, HSE06 gave a value for 7, and was 0.54 eV off on average (8% of the insulator's calculated gap), mostly too low. That missed our marks, but beat predicting no change between like cases. Against 36 measured valence offsets at insulators, HSE06 was 0.73 eV off on average (36% of their size), mostly too low. That missed our marks, but beat predicting no change between like cases. HSE06's isotropic hyperfine couplings were a median of 22% from 9 measured ones. That missed our marks, but beat predicting no change between like cases. This stack's HSE06 barrier for holes from Si into amorphous SiO₂, as a mean over its interfaces, is 0.60 eV (13%) under the median of 4 laboratories' measurements. This stack's HSE06 barrier for electrons from the valence edge of Si into amorphous SiO₂, as a mean over its interfaces, is 0.63 eV (15%) under the median of 2 laboratories' measurements. A 4×4 k-mesh moved r²SCAN's formation energies of seven defects by up to 0.03 eV (about 1%) in a stack on Si that is 12 Å wide, and a Si vacancy's by 0.18 eV (about 5%) in one of 11 Å. The search for forms had one round unless the method says two, and it can miss a lower one, above all in a glass. After one round, a harder search put some charge over 0.1 eV lower in r²SCAN in 18 of 70 random defects, by 0.55 eV on average (19% of those formation energies) and up to 1.3. After two, a third round did so in 8 of 50 others, by 0.47 eV on average (23% of those formation energies) and up to 1.0. A state with fewer than two unpaired electrons had our DFT code's light search for lower electronic states, and its standard one lowered none of 180 such states. In 139 defects, VASP's r²SCAN levels on the same structures differed by 0.02 eV on average (0.8% of the first layer's HSE06 gap).", "notes": ["A cell of twice the area moves HSE06's energy of charge +2 by +0.21 eV, so the values aren't converged to better than that.", "The defect may have further levels in its own layer's wider gap, since a charge whose orbital lies in the bands of Si can't be kept on it here.", "At a level outside the gap of Si, one of the two charges would in time give its carrier to those bands. It stays at the defect here, since this thin cell's gap is wider or its own atoms hold it."], "conventions": "Edges, levels and orbitals count from each functional's own valence edge of Si, where that layer comes nearest to the defect. A formation energy has the Fermi level there, and exchanges atoms with O₂ molecules. Atoms keep their numbers in the clean stack. The near atoms' places count from the defect's centre, with z across the layers. Each is at its periodic image nearest that, so a bond may cross the cell's edge. An IAO charge is an atom's charge in our DFT code's intrinsic atomic orbitals. A distortion includes any shift of whole layers against each other, which so small a cell can exaggerate.", "the_site_in_the_clean_stack_in_HSE06": {"atoms": [{"atom": "O113", "bonds_angstrom": ["Si 1.625", "Si 1.626"], "bond_angles_degrees": [130.2], "iao_charge": -0.91}], "distances_between_its_neighbours_angstrom": [2.95]}, "band_edges_eV": {"HSE06": {"Si": {"valence": 0.0, "conduction": 1.13}, "amorphous Hf₀.₅Zr₀.₅O₂": {"valence": -3.29, "conduction": 2.02}, "amorphous SiO₂": {"valence": -3.79, "conduction": 3.68}}, "HISS": {"Si": {"valence": 0.0, "conduction": 1.41}, "amorphous Hf₀.₅Zr₀.₅O₂": {"valence": -3.7, "conduction": 2.41}, "amorphous SiO₂": {"valence": -4.31, "conduction": 4.24}}, "TASK": {"Si": {"valence": 0.0, "conduction": 1.0}, "amorphous Hf₀.₅Zr₀.₅O₂": {"valence": -3.05, "conduction": 1.95}, "amorphous SiO₂": {"valence": -3.58, "conduction": 4.92}}, "r²SCAN": {"Si": {"valence": 0.0, "conduction": 0.76}, "amorphous Hf₀.₅Zr₀.₅O₂": {"valence": -2.8, "conduction": 1.42}, "amorphous SiO₂": {"valence": -3.2, "conduction": 3.16}}, "G₀W₀ from HSE06, in the bulk crystal, on HSE06's scale, with no like correction to the defect's levels": {"known_error": "G₀W₀'s edges aren't shown to be better than the hybrids'. It has no vertex terms or vibrations, its gap of Si is 1.41 eV, or 26% over the 1.12 measured at room temperature, and a start from r²SCAN made seven crystals' gaps 6 to 15% narrower.", "Si": {"valence": -0.55, "conduction": 0.86}}}, "lowest held charges as the Fermi level rises through the gap of Si": {"HSE06": ["0"], "HISS": ["0"], "TASK": ["0"], "r²SCAN": ["0"]}, "charge_transition_levels": [{"charges": "+2/+1", "eV": {"HSE06": 0.66, "HISS": 0.79, "TASK": 0.4, "r²SCAN": 0.38}, "against Si": {"in the gap": ["HSE06", "HISS", "TASK", "r²SCAN"]}, "in_HSE06": {"both_charges_can_be_the_lowest": false, "mass_weighted_distortion_angstrom_root_u": 10.1, "that without the shift of the whole Si against the rest": 6.3, "note": "The two charges differ in their bonds, so the distortion and any relaxation energy include that rebonding, which may have a barrier.", "from the edges of Si, eV": {"over_valence": 0.66, "under_conduction": 0.46}, "from the edges of amorphous Hf₀.₅Zr₀.₅O₂, eV": {"over_valence": 3.95, "under_conduction": 1.36}, "from the edges of amorphous SiO₂, eV": {"over_valence": 4.45, "under_conduction": 3.02}, "at the fixed atoms of charge +1": {"relaxation_energy_eV": 0.64}, "eV in a cell of twice the area": 0.5}}, {"charges": "+2/0", "eV": {"HSE06": -0.17, "HISS": -0.01, "TASK": -0.64, "r²SCAN": -0.49}, "against Si": {"under the valence edge": ["HSE06", "HISS", "TASK", "r²SCAN"]}, "in_HSE06": {"both_charges_can_be_the_lowest": true, "mass_weighted_distortion_angstrom_root_u": 16.5, "that without the shift of the whole Si against the rest": 11.8, "note": "The two charges differ in their bonds, so the distortion and any relaxation energy include that rebonding, which may have a barrier.", "from the edges of Si, eV": {"over_valence": -0.17, "under_conduction": 1.3}, "from the edges of amorphous Hf₀.₅Zr₀.₅O₂, eV": {"over_valence": 3.11, "under_conduction": 2.19}, "from the edges of amorphous SiO₂, eV": {"over_valence": 3.62, "under_conduction": 3.86}, "eV in a cell of twice the area": -0.28}}, {"charges": "+1/0", "eV": {"HSE06": -1.01, "HISS": -0.81, "TASK": -1.67, "r²SCAN": -1.36}, "against Si": {"under the valence edge": ["HSE06", "HISS", "TASK", "r²SCAN"]}, "in_HSE06": {"both_charges_can_be_the_lowest": false, "mass_weighted_distortion_angstrom_root_u": 11.0, "that without the shift of the whole Si against the rest": 9.3, "note": "The two charges differ in their bonds, so the distortion and any relaxation energy include that rebonding, which may have a barrier.", "from the edges of Si, eV": {"over_valence": -1.01, "under_conduction": 2.14}, "from the edges of amorphous Hf₀.₅Zr₀.₅O₂, eV": {"over_valence": 2.28, "under_conduction": 3.03}, "from the edges of amorphous SiO₂, eV": {"over_valence": 2.78, "under_conduction": 4.69}, "eV in a cell of twice the area": -1.05}}], "U = E(q+1) + E(q−1) − 2E(q), in eV, by q": {"+1": {"HSE06": -1.68, "HISS": -1.59, "TASK": -2.07, "r²SCAN": -1.75}}, "charge_states": [{"charge": "+2", "formation_energy_eV": {"HSE06": 5.28, "HISS": 5.35, "r²SCAN": 6.03}, "in_HSE06": {"net_spin_moment_mu_B": 0, "atoms": [{"atom": "Si203", "bonds_angstrom": {"O157": 1.586, "O155": 1.586, "O171": 1.718, "O180": 1.749}, "bond_angles_degrees": [85.8, 107.2, 108.2, 115.7, 115.9, 120.9], "iao_charge": 1.75, "iao_charge_in_the_clean_stack": 1.78}, {"atom": "Si3", "bonds_angstrom": {"O110": 1.621, "O180": 1.908, "Si11": 2.323, "Si12": 2.436}, "bond_angles_degrees": [94.7, 102.6, 104.6, 107.5, 115.1, 132.1], "iao_charge": 0.94, "iao_charge_in_the_clean_stack": 1.08}], "distances_across_the_defect_angstrom": {"Si203–Si3": 3.24}, "new_bonds_angstrom": {"Si3–O180": 1.91, "O171–Si203": 1.72}, "largest_move_of_a_host_atom_angstrom": {"within 5 Å": 1.18, "beyond": 0.33}, "included_correction_for_periodic_images_eV": -0.04, "near_atoms_angstrom": {"O180": [-1.26, 1.09, -0.35], "Si3": [-0.34, 1.05, 1.32], "Si203": [-0.47, 1.12, -1.91], "O110": [0.87, 2.02, 0.83], "O157": [-0.37, -0.37, -2.42], "Si12": [0.85, -0.73, 2.49], "O155": [0.81, 2.02, -2.16], "O112": [2.48, -2.12, -0.31], "Si2": [2.05, -2.38, 1.28], "Si154": [-2.69, 1.98, -1.01], "O171": [-1.85, 2.0, -2.44], "O109": [0.92, -3.55, 1.14], "O194": [0.62, -3.43, -1.64], "H116": [-3.17, -2.28, 0.31], "Si11": [-1.82, 2.01, 2.83], "Si4": [2.04, 3.09, 1.34], "Si228": [2.25, -3.15, -1.55], "O276": [-2.18, -3.15, -1.89]}}, "change of HSE06's formation energy in a cell of twice the area, eV": 0.21, "higher_forms_without_the_electronic_search": {"r²SCAN": [{"eV_higher": 0.53, "net_spin_moment_mu_B": 0, "new_bonds_angstrom": {"O184–Si203": 1.79}}]}}, {"charge": "+1", "formation_energy_eV": {"HSE06": 5.94, "HISS": 6.13, "r²SCAN": 6.42}, "in_HSE06": {"net_spin_moment_mu_B": 1, "atoms": [{"atom": "Si203", "bonds_angstrom": {"O157": 1.599, "O155": 1.6, "O180": 1.642, "O171": 1.789}, "bond_angles_degrees": [85.4, 105.0, 108.9, 110.9, 118.7, 126.4], "iao_charge": 1.76, "iao_charge_in_the_clean_stack": 1.78}, {"atom": "Si3", "bonds_angstrom": {"O110": 1.658, "Si12": 2.312, "Si11": 2.327}, "bond_angles_degrees": [108.4, 108.4, 115.1], "iao_charge": 0.54, "iao_charge_in_the_clean_stack": 1.08}], "distances_across_the_defect_angstrom": {"Si203–Si3": 3.64}, "new_bonds_angstrom": {"O171–Si203": 1.79}, "largest_move_of_a_host_atom_angstrom": {"within 5 Å": 0.91, "beyond": 0.23}, "hirshfeld_spins": {"Si3": 0.54, "Si12": 0.09}, "hyperfine_couplings_MHz": [{"atom": "Si3", "isotope": "Si-29", "isotropic": -495.3, "principal_values": [-627.2, -430.9, -427.7]}, {"atom": "O180", "isotope": "O-17", "isotropic": -60.0, "principal_values": [-66.8, -56.6, -56.5]}, {"atom": "Si12", "isotope": "Si-29", "isotropic": -41.0, "principal_values": [-55.1, -35.2, -32.8]}, {"atom": "Si20", "isotope": "Si-29", "isotropic": -40.2, "principal_values": [-48.2, -37.2, -35.2]}], "localised_orbitals": [{"eV": 0.16, "spin": "up", "filling": 1.0, "share_on_the_near_atoms": 0.71, "largest_shares": {"Si3": 0.42, "Si12": 0.09}}], "included_correction_for_periodic_images_eV": -0.08, "near_atoms_angstrom": {"Si3": [-0.07, 0.73, 1.54], "O180": [-1.7, 1.18, -0.65], "O110": [1.01, 1.82, 0.9], "Si203": [-0.77, 1.22, -2.0], "O157": [-0.54, -0.28, -2.52], "Si12": [1.11, -0.84, 2.75], "O155": [0.55, 2.11, -2.22], "O112": [2.51, -2.11, -0.26], "Si2": [2.16, -2.44, 1.34], "Si11": [-1.67, 1.91, 2.75], "O194": [0.61, -3.36, -1.61], "Si154": [-2.94, 2.1, -1.22], "Si4": [2.11, 2.95, 1.37], "H116": [-3.1, -2.31, 0.32], "O109": [1.02, -3.59, 1.16], "O171": [-2.1, 2.18, -2.71], "Si228": [2.24, -3.1, -1.52], "O276": [-2.21, -3.06, -1.87]}}, "change of HSE06's formation energy in a cell of twice the area, eV": 0.05, "higher_forms_without_the_electronic_search": {"r²SCAN": [{"eV_higher": 0.19, "net_spin_moment_mu_B": 1, "new_bonds_angstrom": {"O184–Si203": 1.82}}]}}, {"charge": "0", "formation_energy_eV": {"HSE06": 4.93, "HISS": 5.33, "r²SCAN": 5.05}, "in_HSE06": {"net_spin_moment_mu_B": 0, "atoms": [{"atom": "Si203", "bonds_angstrom": {"O180": 1.631, "O157": 1.64, "O155": 1.648, "Si3": 2.429}, "bond_angles_degrees": [94.9, 105.1, 106.2, 106.4, 115.0, 129.5], "iao_charge": 1.42, "iao_charge_in_the_clean_stack": 1.78}, {"atom": "Si3", "bonds_angstrom": {"O110": 1.645, "Si12": 2.387, "Si203": 2.429, "Si11": 2.437}, "bond_angles_degrees": [93.7, 101.3, 105.3, 105.4, 116.0, 131.7], "iao_charge": 0.51, "iao_charge_in_the_clean_stack": 1.08}], "distances_across_the_defect_angstrom": {"Si203–Si3": 2.43}, "new_bonds_angstrom": {"Si3–Si203": 2.43}, "largest_move_of_a_host_atom_angstrom": {"within 5 Å": 0.36, "beyond": 0.1}, "included_correction_for_periodic_images_eV": 0.0, "near_atoms_angstrom": {"Si3": [0.19, 0.82, 1.06], "Si203": [-0.35, 0.7, -1.31], "O157": [-0.32, -0.6, -2.31], "O180": [-1.91, 1.1, -1.12], "O110": [1.34, 1.98, 0.85], "O155": [0.58, 1.84, -2.05], "Si12": [1.14, -0.77, 2.56], "O112": [2.55, -2.11, -0.3], "Si11": [-1.5, 1.86, 2.48], "Si2": [2.24, -2.44, 1.31], "O194": [0.61, -3.38, -1.58], "H116": [-3.03, -2.29, 0.3], "O109": [1.08, -3.58, 1.16], "Si154": [-3.0, 2.24, -1.52], "Si228": [2.24, -3.12, -1.53], "Si4": [2.36, 3.13, 1.4], "O276": [-2.23, -3.02, -1.83]}}, "change of HSE06's formation energy in a cell of twice the area, eV": 0.01, "higher_forms_without_the_electronic_search": {"HSE06": [{"eV_higher": 0.14, "net_spin_moment_mu_B": 0, "new_bonds_angstrom": {"Si3–Si4": 2.42, "Si3–Si203": 2.46, "Si15–O110": 1.65}, "broken_bonds_angstrom": {"Si3–O110": 3.41, "Si4–Si15": 3.03}}], "r²SCAN": [{"eV_higher": 0.14, "net_spin_moment_mu_B": 0, "new_bonds_angstrom": {"Si3–Si4": 2.42, "Si3–Si203": 2.45, "Si15–O110": 1.65}, "broken_bonds_angstrom": {"Si3–O110": 3.41, "Si4–Si15": 3.03}}]}}], "to_add_to_HSE06's_formation_energies_eV": {"with O from amorphous SiO₂ that is in equilibrium with the element Si": -4.29}, "agreement_of_the_functionals": {"formation_energies_of_one_sign": "3 of 3"}, "run_times": ["r²SCAN relaxation in our DFT code, 18 runs (288 to 289 atoms): 153 to 1,729 s each on 16 vCPUs (AMD EPYC, AMD EPYC 9755, Intel Xeon, Intel Xeon 6975P-C).", "search of the defect's forms with the learned potential PET-MAD, 2 runs (288 atoms): 311 to 540 s each on 16 vCPUs (AMD EPYC, Intel Xeon).", "r²SCAN single point with a search for lower states in our DFT code, 4 runs (288 to 289 atoms): 189 to 239 s each on 32 vCPUs (AMD EPYC).", "r²SCAN rough single points on the proposed forms in our DFT code, 4 runs (288 atoms): 110 to 530 s each on 16 vCPUs (AMD EPYC, Intel Xeon).", "relaxations with a learned potential, and not DFT, 6 runs (288 atoms): 7 to 14 s each on one shared H100.", "HSE06 relaxation in our DFT code, 5 runs (288 to 289 atoms): 398 to 1,685 s each on 32 vCPUs (AMD EPYC, Intel Xeon).", "HSE06 single point with a search for lower states in our DFT code, 5 runs (288 to 289 atoms): 1,316 to 2,454 s each on 32 vCPUs (AMD EPYC, Intel Xeon).", "HISS single point with a search for lower states in our DFT code, 4 runs (288 to 289 atoms): 1,441 to 2,246 s each on 32 vCPUs (AMD EPYC, Intel Xeon).", "TASK single point with a search for lower states in our DFT code, 4 runs (288 to 289 atoms): 173 to 455 s each on 32 vCPUs (AMD EPYC, Intel Xeon).", "HSE06 relaxation in our DFT code (578 atoms): 70 s on one H200.", "HSE06 relaxation in our DFT code, 3 runs (577 atoms): 69 to 140 s each on one H100."]}